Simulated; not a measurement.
{"formula": "Na3AlAs2", "space_group": "Ibam", "property": "infrared spectrum", "method": {"name": "r²SCAN, from the harmonic vibrations at Γ and the Born charges", "program": "dft", "known_error": "In our tests of r²SCAN on 200 measured infrared and Raman lines of 41 crystals, half of the frequencies were within 1.6% and nine in ten within 7%, soft ones worst, but no intensity was compared with a measurement."}, "notes": ["By symmetry, the optical modes are 4Ag + 6B1g + 4B2g + 4B3g, seen in Raman spectra alone; 3B1u + 5B2u + 5B3u, seen in infrared spectra alone; and 2Au, seen in neither.", "Only a few kinds of bond are examined in naming a mode's motion, so it may also stretch others.", "The lines are at their harmonic, transverse frequencies. Stability away from Γ wasn't calculated. Intensities are areas, averaged over directions and for a mole of the formula as it's written. A relative one has the largest as 100, and is null where symmetry forbids the line. Brackets give the direction of the field that is absorbed. Only the main shares of the kinetic energy are given.", "The remaining notes are on the crystal's structure and ground state.", "The gap in r²SCAN is typically 20 to 30% too narrow, by our tests."], "values": {"infrared_active_lines": 13, "strongest_line_cm-1": 266, "its_intensity_km_per_mol": 540, "total_intensity_km_per_mol": 1483, "highest_polar_longitudinal_frequency_cm-1": 348, "lines": [{"frequency_cm-1": 65, "symmetry": "B3u (∥ a)", "relative_intensity": 6, "raman_active": false, "kinetic_energy": "Na 60%, As 33%"}, {"frequency_cm-1": 66, "symmetry": "B1u (∥ c)", "relative_intensity": 32, "raman_active": false, "kinetic_energy": "Na 83%, As 15%"}, {"frequency_cm-1": 72, "symmetry": "Au", "relative_intensity": null, "raman_active": false, "kinetic_energy": "Na 100%"}, {"frequency_cm-1": 88, "symmetry": "Ag", "relative_intensity": null, "raman_active": true, "kinetic_energy": "Na 91%"}, {"frequency_cm-1": 88, "symmetry": "B1g", "relative_intensity": null, "raman_active": true, "kinetic_energy": "As 66%, Na 33%"}, {"frequency_cm-1": 91, "symmetry": "B2g", "relative_intensity": null, "raman_active": true, "kinetic_energy": "Na 63%, As 31%"}, {"frequency_cm-1": 100, "symmetry": "B1g", "relative_intensity": null, "raman_active": true, "kinetic_energy": "Na 67%, As 32%"}, {"frequency_cm-1": 109, "symmetry": "B3g", "relative_intensity": null, "raman_active": true, "kinetic_energy": "Na 76%, As 20%"}, {"frequency_cm-1": 112, "symmetry": "B2u (∥ b)", "relative_intensity": 5, "raman_active": false, "kinetic_energy": "Na 50%, As 44%"}, {"frequency_cm-1": 117, "symmetry": "B3g", "relative_intensity": null, "raman_active": true, "kinetic_energy": "As 66%, Na 28%"}, {"frequency_cm-1": 126, "symmetry": "B2u (∥ b)", "relative_intensity": 7, "raman_active": false, "kinetic_energy": "Na 65%, As 35%"}, {"frequency_cm-1": 136, "symmetry": "Ag", "relative_intensity": null, "raman_active": true, "kinetic_energy": "As 87%"}, {"frequency_cm-1": 138, "symmetry": "B2g", "relative_intensity": null, "raman_active": true, "kinetic_energy": "Na 95%"}, {"frequency_cm-1": 140, "symmetry": "B3u (∥ a)", "relative_intensity": 1, "raman_active": false, "kinetic_energy": "As 58%, Na 42%"}, {"frequency_cm-1": 142, "symmetry": "B1u (∥ c)", "relative_intensity": 6, "raman_active": false, "kinetic_energy": "Na 88%"}, {"frequency_cm-1": 147, "symmetry": "B2g", "relative_intensity": null, "raman_active": true, "kinetic_energy": "As 53%, Na 41%"}, {"frequency_cm-1": 155, "symmetry": "B1g", "relative_intensity": null, "raman_active": true, "kinetic_energy": "As 65%, Na 27%"}, {"frequency_cm-1": 166, "symmetry": "Au", "relative_intensity": null, "raman_active": false, "kinetic_energy": "As 100%"}, {"frequency_cm-1": 174, "symmetry": "Ag", "relative_intensity": null, "raman_active": true, "kinetic_energy": "As 56%, Na 44%"}, {"frequency_cm-1": 177, "symmetry": "B2u (∥ b)", "relative_intensity": 17, "raman_active": false, "kinetic_energy": "Na 73%, As 27%"}, {"frequency_cm-1": 180, "symmetry": "B3g", "relative_intensity": null, "raman_active": true, "kinetic_energy": "Na 88%"}, {"frequency_cm-1": 191, "symmetry": "B3u (∥ a)", "relative_intensity": 3, "raman_active": false, "kinetic_energy": "Na 84%, As 15%"}, {"frequency_cm-1": 201, "symmetry": "B2u (∥ b)", "relative_intensity": 26, "raman_active": false, "kinetic_energy": "Na 79%, As 21%"}, {"frequency_cm-1": 207, "symmetry": "B1g", "relative_intensity": null, "raman_active": true, "kinetic_energy": "Na 76%, As 24%"}, {"frequency_cm-1": 210, "symmetry": "Ag", "relative_intensity": null, "raman_active": true, "kinetic_energy": "Na 52%, As 48%"}, {"frequency_cm-1": 213, "symmetry": "B3u (∥ a)", "relative_intensity": 43, "raman_active": false, "kinetic_energy": "Na 80%, As 19%"}, {"frequency_cm-1": 239, "symmetry": "B1g", "relative_intensity": null, "raman_active": true, "kinetic_energy": "Na 94%"}, {"frequency_cm-1": 258, "symmetry": "B3g", "relative_intensity": null, "raman_active": true, "kinetic_energy": "Al 80%", "motion": "stretches Al–As"}, {"frequency_cm-1": 265, "symmetry": "B2g", "relative_intensity": null, "raman_active": true, "kinetic_energy": "Al 88%", "motion": "stretches Al–As"}, {"frequency_cm-1": 266, "symmetry": "B1u (∥ c)", "relative_intensity": 100, "raman_active": false, "kinetic_energy": "Al 84%, As 16%", "motion": "stretches Al–As"}, {"frequency_cm-1": 323, "symmetry": "B3u (∥ a)", "relative_intensity": 16, "raman_active": false, "kinetic_energy": "Al 81%", "motion": "stretches Al–As"}, {"frequency_cm-1": 341, "symmetry": "B2u (∥ b)", "relative_intensity": 12, "raman_active": false, "kinetic_energy": "Al 82%", "motion": "stretches Al–As"}, {"frequency_cm-1": 358, "symmetry": "B1g", "relative_intensity": null, "raman_active": true, "kinetic_energy": "Al 91%", "motion": "stretches Al–As"}]}, "structure": {"cell": {"a": 6.903, "b": 13.597, "c": 6.158}, "sites": [["Na", "4a", 0, 0, 0.25], ["Na", "8j", 0.1899, 0.3114, 0], ["Al", "4b", 0.5, 0, 0.25], ["As", "8j", 0.2018, 0.6037, 0]], "relaxed_in": "r²SCAN", "starting_structure": "a calculated one from the Materials Project"}, "ground_state": {"method": "r²SCAN", "program": "dft", "energy_above_hull_meV_per_atom": 0, "magnetic_order": "none"}, "notes_on_the_results": {"notes": ["The Born charges, as means over directions and each element's atoms, are 1.07 for Na, 1.85 for Al and −2.52 for As. A line's dipole needn't follow from the mean Born charges, since their principal values run from 0.34 to 1.52 for Na, from 1.15 to 3.08 for Al and from −3.14 to −1.47 for As."]}, "run_times": {"this_property": ["r²SCAN DFPT Γ-point phonons, permittivity and Born charges with their ground state (12 atoms, 48 k-points, 192-point k-mesh for the density and further k-points of its own for the field's response): 41 s on 16 vCPUs (AMD EPYC).", "r²SCAN DFPT Γ-point phonons with their ground state (12 atoms, 240 k-points): 5 s on one H100 GPU.", "Together these used 11 vCPU-minutes and 5 s of an H100."]}}